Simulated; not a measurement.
{"formula": "Sr2Bi2O2Se3", "space_group": "C2/m", "property": "point defect", "of": {"defect": "F on Se's site", "site": ["Se", "4i", 0.3714, 0, 0.2858]}, "method": {"name": "r²SCAN supercell at one k-point, searched from several starting structures in PBEsol, relaxed in VASP, given its energies by single points in our DFT code, corrected for its size, and set against HSE06's band edges", "program": "VASP 6.6.1 for the supercells' structures, with our DFT code for their energies, our DFT code for the band edges and the permittivity, and pydefect 0.10.1 for the correction", "known_error": "Twenty donors' levels were 0.15 eV from measured ones on average, but the seven deeper than 0.1 eV were 0.4 off and the worst 1.4; formation energies were 0.5 eV off for Schottky and Frenkel pairs, nearly all in halides, and a like calculation of neutral oxygen vacancies was 0.8 eV off. All those tests but the oxygen vacancies' had VASP's energies for the supercells, and not our DFT code's. The cells weren't relaxed again in our DFT code, which would usually change the energies only slightly. A capture's relaxation and emission peak are more sensitive to that."}, "notes": ["F₂ and O₂ are taken as no richer than at 1000 K and 1 bar, and all else is at 0 K.", "Only the nearest neighbours are listed, so longer bonds may be left out.", "The remaining notes are on the crystal's structure and ground state.", "Without spin–orbit coupling, the gap in r²SCAN of a compound of Pb, Bi or Po can be far wider than the real one, as it is in PbTe and Bi₂Te₃.", "With spin–orbit coupling a gap in r²SCAN is usually too narrow, so it needn't be nearer the real one than the gap without."], "caution": "Some of these results are doubtful; see the notes after them.", "values": {"host_band_gap_eV": 1.69, "stable_charges": [1, -1], "further_charges_may_be_stable": true, "transition_levels": [{"charges": "+1/-1", "above_valence_band_eV": 1.03, "below_conduction_band_eV": 0.66}], "formation_energy_with_fermi_level_at_valence_band_top_eV": {"+1": 0.49, "0": 1.58, "-1": 2.54}, "formation_energy_with_fermi_level_in_mid_gap_eV": 1.33, "growth_for_these_energies": {"favours_the_defect": "most", "chemical_potentials_from_elements_at_0_K_eV": {"F": -4.52, "Se": -1.07}, "in_equilibrium_with": ["elemental Bi", "solid SrF₂ from the Materials Project", "solid SrBi₂O₄ from the Materials Project"]}, "capture_of_a_carrier": {"charge_before": -1, "captures": "hole", "zero_phonon_line_eV": 0.96, "relaxation_energy_eV": 0.6, "mean_phonon_energy_meV": 19, "huang_rhys_factor": 30.7, "classical_barrier_to_nonradiative_capture_eV": 0.05, "emission_peak_if_radiative_eV": null, "emission_width_at_300_K_eV": null}}, "structure": {"cell": {"a": 13.566, "b": 4.101, "c": 9.581, "beta": 123.17}, "sites": [["Sr", "4i", 0.1069, 0, 0.3977], ["Bi", "4i", 0.3086, 0, 0.8624], ["O", "4i", 0.3126, 0, 0.6479], ["Se", "2a", 0, 0, 0], ["Se", "4i", 0.3714, 0, 0.2858]], "relaxed_in": "r²SCAN", "starting_structure": "a measured one from the Crystallography Open Database"}, "ground_state": {"method": "r²SCAN", "program": "our DFT code", "energy_above_hull_meV_per_atom": 0, "magnetic_order": "none"}, "notes_on_the_results": {"notes": ["Charges from +1 to −1 were calculated, in a supercell of 54 atoms whose images lie 10.2 Å apart. There, at one mean-value k-point, away from Γ, VASP relaxed 13 defect structures with PBEsol, and then, with r²SCAN, the best at each charge that the defect held. A relaxation stops, often at its first step in the second functional, once it is predicted to gain under 4 meV more in the first or 8 meV in the second, and that gain is counted. One that runs out of steps may have up to 50 meV left. The size correction (after Kumagai and Oba) uses a static permittivity of 12 to 83 by axis. Of two sites it is on the one that is lowest at a charge of +1, by 0.20 eV in PBEsol. Its other charges were started only there, and on another site its levels may differ.", "Aligned by the mean electrostatic potential, HSE06's valence-band top lies 0.18 eV below r²SCAN's, and its conduction-band bottom 0.03 eV above r²SCAN's, whose gap is 1.48 eV with the supercell's settings. These values leave out spin–orbit coupling, which narrows the ground state's gap by 0.45 eV. Unless it is said below, a deep level stays put while those edges move, so its depth changes by that edge's shift.", "The formation energies and levels are from single points in our DFT code with r²SCAN, at the same k-point, on the structures that VASP relaxed: the perfect cell's and the defect's at charges of +1, 0 and −1. The elements' energies are our DFT code's too, as the chemical potentials are. The structures, the spins, the orbitals that decide which states count and the relaxation that follows a capture are VASP's. So are r²SCAN's own gap and band edges above.", "The level (+1/−1) takes more than one electron at once, but there the charge 0 lies 0.07 eV higher, so near that a negative U isn't shown.", "At a charge of +1, it has 2 Sr at 2.51 to 2.57 Å, 1 Bi at 2.52 Å and 1 O at 2.97 Å, where Se had 2 Bi at 2.90 Å and 4 Sr at 3.44 to 3.54 Å (of which 2 Sr are now 4.12 to 4.28 Å away and 1 Bi is now 4.20 Å away), and lies 1.4 Å off the site. At a charge of −1, it has 2 Sr at 2.44 Å and 1 Bi at 2.65 Å, where Se had 2 Bi at 2.90 Å and 4 Sr at 3.44 to 3.54 Å (of which 2 Sr are now 4.11 to 4.20 Å away and 1 Bi is now 4.08 Å away), and lies 1.6 Å off the site.", "At a charge of −1 the defect can capture a hole from the valence-band top, which frees 0.96 eV. The atoms then move, by 7.5 amu^½ Å in mass-weighted distance, and give 0.60 eV to phonons, so the emission peaks at 0.36 eV. Of that relaxation, 0.14 eV is the correction for the cell's size, mostly for the ions' polarisation beyond it. The motion and its forces are only those within the cell. By the forces that set off that motion, the phonons' mean energy is 19 meV, and so the Huang–Rhys factor is 31. That makes the band 0.25 eV wide at half its height in the cold, and 0.42 eV at 300 K. The two states' parabolas cross 0.05 eV up, which is the classical barrier to capture without light. Any error in HSE06's gap passes into these energies. This capture is at the level (0/−1), 0.96 eV above the valence-band top and 0.73 eV below the conduction-band bottom. That isn't among the levels above, since the state at a charge of 0 misses being stable by 0.07 eV where it comes nearest. In that state, with one unpaired electron and 45% of the atoms' spin on one Bi, it has 2 Sr at 2.46 to 2.51 Å, 1 Bi at 2.57 Å and 1 O at 3.00 Å, where Se had 2 Bi at 2.90 Å and 4 Sr at 3.44 to 3.54 Å (of which 2 Sr are now 4.11 to 4.29 Å away and 1 Bi is now 4.10 Å away), and lies 1.5 Å off the site. Stiff modes rule the phonons' mean energy, so the Huang–Rhys factor is a lower bound. By these energies so much of what the capture frees goes to phonons that it would hardly give light, so its peak and width are only for information. In our tests in GaN, this method's emission peaks were 0.15 to 0.9 eV too low.", "Not every starting structure settled in the search for a distortion that traps an electron at a charge of +1, so a lower state at a charge of 0 may have been missed.", "These further numbers aren't settled. At a charge of 0 the search for a trapped electron found one that is bound by 0.35 eV, but its atoms hadn't come to rest. The distortion that traps the electron costs 0.50 eV, so that its light would peak at 0.83 eV.", "The remaining notes are on the crystal's structure and ground state.", "The crystal's relaxation began in space group P2_1/c with 18 atoms in the primitive cell, and ended within 0.03 Å of the higher symmetry of space group C2/m."]}, "run_times": {"this_property": ["Our DFT code, r²SCAN single point, 5 runs: from 8 s (9 atoms, 48 k-points) to 2.4 min (54 atoms, 1 k-point, spin-polarised) on 4 vCPUs, summing to 6.0 min.", "Our DFT code, HSE06 single point with band energies (9 atoms, 81 k-points, bands at 5 k-points): 2.6 min on 16 vCPUs (AMD EPYC).", "Our DFT code, r²SCAN single point with band energies (9 atoms, 108 k-points, bands at 4 k-points): 24 s on 4 vCPUs (AMD EPYC).", "Our DFT code, r²SCAN DFPT Γ-point phonons, permittivity and Born charges with their ground state (9 atoms, 81 k-points, 375-point k-mesh for the density and further k-points of its own for the field's response): 1.9 min on 16 vCPUs (AMD EPYC).", "pydefect, finite-size charge corrections, 18 runs: 2 to 4 s each on 4 vCPUs (AMD EPYC), summing to 54 s.", "Its runs, timed or not, include those on the perfect crystal, and any on an element, but not those behind its hull of competing phases."]}}